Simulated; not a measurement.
{"formula": "Ba2SrGa2Al3", "space_group": "P6_3/mmc", "property": "relaxed structure and formation energy", "method": {"name": "r²SCAN", "program": "dft", "known_error": "On alloys and other crystals with few anions or none in our tests, it missed measured formation enthalpies by 0.05 eV per atom and volumes by 1.5% on average. Its competing phases and elements may have used any of our builds. Put on one zero, their energies agreed within 0.13 meV per atom in nine of ten, but about one magnetic run in fifty ended in another state."}, "notes": ["A learned potential took the relaxation's first steps, and DFT finished it. No distortion of lower symmetry was looked for, except any that an order of spins or orbitals brings, so the crystal may be unstable against one.", "The hull is built from a list of measured and predicted phases of these elements, in the same method. Most of those were relaxed by a learned potential and then loosely by DFT, which in a few left the potential's cell as it was.", "The states at the Fermi level are averaged over about 0.1 eV."], "structure": {"cell": {"a": 5.844, "c": 14.948}, "sites": [["Ba", "4f", "1/3", "2/3", 0.1207], ["Sr", "2a", 0, 0, 0], ["Ga", "4f", "1/3", "2/3", 0.6101], ["Al", "6h", 0.8363, 0.6726, 0.25]], "relaxed_in": "r²SCAN", "before_relaxation": {"source": "a calculated one, made by putting other elements into a structure from the Materials Project or the Crystallography Open Database and relaxing it with the learned potential PET-OMat", "space_group": "P6_3/mmc", "cell": {"a": 5.958, "c": 14.733}, "sites": [["Ba", "4f", "1/3", "2/3", 0.1211], ["Sr", "2a", 0, 0, 0], ["Ga", "4f", "1/3", "2/3", 0.6106], ["Al", "6h", 0.8419, 0.6838, 0.25]]}}, "values": {"formation_energy_eV_per_atom": -0.39, "energy_above_hull_meV_per_atom": 45, "cohesive_energy_eV_per_atom": 3.18, "band_gap_eV": 0.0, "states_at_fermi_level_per_eV_per_atom": 0.46, "unenhanced_sommerfeld_coefficient_mJ_per_K2_per_mol_of_atoms": 1.09, "density_g_per_cm3": 4.38, "volume_Å3_per_atom": 27.63, "magnetic_order": "none", "dimensions_of_bonding": 3, "is_polar": false, "nearest_neighbours_Å": {"Ga–Al": 2.71, "Ba–Ga": 3.38, "Sr–Ga": 3.75}, "neighbours": {"Ba": "4 Ga (3 at 3.38 and 1 at 3.45 Å), 6 Al at 3.50 Å, 3 Sr at 3.83 Å and 1 Ba at 3.86 Å", "Sr": "6 Ga at 3.75 Å and 6 Ba at 3.83 Å", "Ga": "3 Al at 2.71 Å, 4 Ba (3 at 3.38 and 1 at 3.45 Å) and 3 Sr at 3.75 Å", "Al": "2 Ga at 2.71 Å, 4 Al (2 at 2.87 and 2 at 2.97 Å) and 4 Ba at 3.50 Å"}, "lowest_mixture_of_other_formulas": [{"formula": "Ba3Ga2Al3", "space_group": "P6_3/mmc", "share_of_atoms": 0.5, "formation_energy_eV_per_atom": -0.426, "structure_is_from": "the Materials Project"}, {"formula": "BaSr2Ga2Al3", "space_group": "P6_3/mmc", "share_of_atoms": 0.5, "formation_energy_eV_per_atom": -0.445, "structure_is_from": "our own calculations"}], "energy_above_that_mixture_meV_per_atom": 45}, "notes_on_the_results": {"notes": ["The formation energy is relative to bcc Ba, fcc Sr (ferromagnetic in r²SCAN, unlike the real metal; the moments lower that metal by about 8 meV per Sr atom), α-Ga and fcc Al.", "Another structure of this formula, one from our own calculations in space group P6_3mc, lies 41 meV per atom below the crystal. That structure has a formation energy of −0.431 eV per atom and 27.2 Å³ per atom, and is listed with 16 atoms in its primitive cell. On its own mesh of k-points, that structure's gap is zero in r²SCAN.", "No moments survive from a start with parallel spins."]}, "run_times": {"relaxation_and_ground_state": ["The learned potential PET-MAD, first guess at the structure, which DFT may not use (16 atoms): 13 s on 4 vCPUs (AMD EPYC).", "r²SCAN single point, 3 runs (16 atoms): from 11 s (108 k-points, light settings) to 18 s (108 k-points, spin-polarised, light settings) on 4 vCPUs (AMD EPYC), summing to 46 s.", "r²SCAN single point (16 atoms, 324 k-points): 9 s on 16 vCPUs (AMD EPYC).", "r²SCAN relaxation (16 atoms, 147 k-points, 5 steps): 10 s on 16 vCPUs (AMD EPYC).", "r²SCAN single point with band energies (16 atoms, 147 k-points, bands at 72 k-points): 12 s on 16 vCPUs (AMD EPYC).", "Together these used 12 vCPU-minutes."]}}